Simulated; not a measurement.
{"formula": "C9H12N2O", "space_group": "P2_1", "property": "refractive index and optical absorption", "method": {"name": "r²SCAN+rVV10 by independent particles, moved to HSE06's gap, without excitons, local fields, phonons or spin–orbit coupling", "program": "dft", "known_error": "In our tests on three crystals of molecules or rare-gas atoms the refractive index was 6 to 9% too high, partly because their relaxed cells are denser than the measured ones."}, "notes": ["Local fields, which are strong in a molecule or a molecular ion, would lower the index most along its bonds, and can halve the birefringence, though they hardly changed a carbonate's.", "The onsets rest on HSE06's gap, which is too narrow in such crystals, and leave out excitons, which lower a real edge and so take back much of that error, or reverse it. In our two tests, that gap lay 0.3 and 0.4 eV above the measured edge of absorption.", "Coordinates of k are in the reciprocal axes of the conventional cell.", "The remaining notes are on the crystal's structure and ground state.", "In a crystal of molecules, the gap in r²SCAN+rVV10 was typically 35 to 45% narrower than by G₀W₀ in our tests."], "structure": {"cell": {"a": 9.571, "b": 4.938, "c": 9.612, "beta": 119.17}, "sites": [["C", "2a", 0.0351, 0.0094, 0.2536], ["C", "2a", 0.096, 1, 0.4169], ["C", "2a", 0.0995, 0.8391, 0.1836], ["C", "2a", 0.2187, 0.82, 0.5117], ["C", "2a", 0.2235, 0.6613, 0.2735], ["C", "2a", 0.2734, 0.7974, 0.6849], ["C", "2a", 0.2833, 0.6475, 0.4398], ["C", "2a", 0.2965, 0.4862, 0.1988], ["C", "2a", 0.3084, 0.0268, 0.926], ["H", "2a", 0.0622, 0.6461, 0.8179], ["H", "2a", 0.0448, 0.128, 0.4721], ["H", "2a", 0.0525, 0.8452, 0.0553], ["H", "2a", 0.2438, 0.205, 0.7049], ["H", "2a", 0.2381, 0.5172, 0.0705], ["H", "2a", 0.2024, 1.055, 0.9396], ["H", "2a", 0.2872, 0.2708, 0.2204], ["H", "2a", 0.3905, 0.1938, 0.9852], ["H", "2a", 0.4244, 0.529, 0.2475], ["H", "2a", 0.3665, 0.837, 0.9813], ["H", "2a", 0.4292, 0.3202, 0.4755], ["H", "2a", 0.4262, 0.4422, 0.6397], ["O", "2a", 0.3222, 0.5782, 0.7573], ["N", "2a", 0.2648, 0.0217, 0.7592], ["N", "2a", 0.4119, 0.4821, 0.5302]], "relaxed_in": "r²SCAN+rVV10", "starting_structure": "a measured one from the Crystallography Open Database"}, "values": {"refractive_index_at_long_wavelengths": 1.78, "electronic_permittivity": 3.18, "refractive_index_at_589_nm": 1.84, "refractive_index_at_589_nm_by_polarisation": {"at 12° from a": 1.75, "along b": 1.82, "at 17° from c": 1.94}, "birefringence_at_long_wavelengths": 0.166, "birefringence_at_589_nm": 0.186, "abbe_number": 18, "onset_of_direct_absorption_at_1_per_μm_eV": 3.81, "onset_above_band_gap_eV": 0.01, "onset_of_direct_absorption_at_10_per_μm_eV": 3.85, "direct_absorption_at_589_nm_per_μm": 0, "efficiency_of_an_ideal_solar_cell_0.5_μm_thick_by_direct_absorption_percent": 0.2}, "ground_state": {"method": "r²SCAN+rVV10", "program": "dft", "energy_above_hull_meV_per_atom": 115, "magnetic_order": "none"}, "notes_on_the_results": {"notes": ["Every transition is moved up by 0.74 eV, which makes the least direct gap 3.81 eV, as in HSE06. That is also its band gap, to within 0.02 eV.", "The transition across r²SCAN+rVV10's least direct gap, at a point near k = (0.07, 0.4, −0.51), is weak: its Kane energy 2|p|²/m is 0.35 eV, as a mean over polarisations. The first transition at that point whose mean Kane energy is 1 eV or more lies 1.18 eV higher. But absorption is strong just above that gap, so the transition across the least direct gap doesn't describe the edge.", "Some polarisation reaches 1 per μm at 3.81 eV, and at 3.95 eV all of them do, a spread of 0.13 eV. The first polarisation lies along b and the last at 57° from c, 90° apart.", "Up to 11 eV, the mean ε₂, smoothed by 0.1 eV, has 6 peaks, of which the lowest in energy and the most prominent are 2.2 at 4.0 eV, 3.9 at 5.4 eV, 2.7 at 6.3 eV and 1.4 at 7.3 eV.", "The remaining notes are on the crystal's structure and ground state.", "Its volume ends 7% smaller than in the measured structure from which it began. The calculation leaves out thermal and zero-point expansion."]}, "run_times": {"this_property": ["HSE06 single point with band energies (48 atoms, 16 k-points, bands at 9 k-points): 40 s on 16 vCPUs (AMD EPYC).", "r²SCAN+rVV10 single point with independent-particle optics (48 atoms, 48 k-points, 169 bands, k·p interpolation between the k-points): 31 s on 16 vCPUs (AMD EPYC).", "r²SCAN+rVV10 single point with independent-particle optics (48 atoms, 48 k-points, 1 k-point for the optics, 65 empty bands): 38 s on 16 vCPUs (AMD EPYC).", "Together these used 29 vCPU-minutes."]}}